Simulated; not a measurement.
{"formula": "K3CeHo2S6", "space_group": "C2/m", "property": "band gap", "method": {"name": "HSE06, without phonons or spin–orbit coupling", "program": "our DFT code", "known_error": "We have no test on such magnets, and in our tests on 44 magnetic insulators of 3d metals HSE06 missed the measured gap by 0.7 eV on average."}, "notes": ["Real 4f levels can lie within the gap, and absorb light below it.", "Coordinates of k are in the reciprocal axes of the conventional cell.", "The remaining notes are on the crystal's structure and ground state.", "Ho is calculated as trivalent, with its 4f electrons held in the core, so their moment and levels are left out. Its PAW file is pslibrary's, regenerated with an added f projector that was set by agreement with VASP.", "r²SCAN leaves the 4f electron of trivalent Ce at the Fermi level, which can make an insulator a metal. A partly filled 4f shell has several states in r²SCAN, and a calculation can end in one that is up to 0.1 eV per atom above the lowest.", "r²SCAN+rVV10 can choose the wrong magnetic order, or give one to a crystal that really has none."], "caution": "The crystal's structure or ground state is in some doubt; see the notes after the results.", "values": {"band_gap_eV": 2.94, "gap_type": "direct", "valence_top_at": "zone-boundary point k = (0, 1, 0)", "conduction_bottom_at": "zone-boundary point k = (0, 1, 0)", "least_direct_gap_eV": 2.94}, "structure": {"cell": {"a": 7.051, "b": 12.214, "c": 7.634, "beta": 107.96}, "sites": [["K", "2a", 0, 0, 0], ["K", "4g", 0, 0.3351, 0], ["Ce", "2d", 0, 0.5, 0.5], ["Ho", "4h", 0, 0.1669, 0.5], ["S", "4i", 0.2238, 0, 0.705], ["S", "8j", 0.2408, 0.3278, 0.7054]], "relaxed_in": "r²SCAN+rVV10", "starting_structure": "a calculated one from the Alexandria database"}, "ground_state": {"method": "r²SCAN+rVV10", "program": "our DFT code", "energy_above_hull_meV_per_atom": 6, "band_gap_eV": 0.76, "magnetic_order_without_the_4f_moments_of_Ho": "ferromagnetic", "kind_of_order_is_decided_in_this_method": false}, "notes_on_the_results": {"notes": ["Both edges belong to the majority spin.", "The remaining notes are on the crystal's structure and ground state.", "The magnetic order is undecided, since the lowest states are too close to rank with confidence."]}, "run_times": {"this_property": ["Our DFT code, HSE06 single point with band energies (12 atoms, 3×3×3 k-mesh, bands at 5 k-points, spin-polarised): 4.3 min on 16 vCPUs (Intel Xeon)."]}}